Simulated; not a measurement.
{"formula": "Al2GeO5", "space_group": "Cmcm", "property": "refractive index and optical absorption", "method": {"name": "r²SCAN by independent particles, moved to HSE06's gap, without excitons, local fields, phonons or spin–orbit coupling", "program": "dft", "known_error": "In our tests on 54 crystals with direct gaps over 1.2 eV, it missed the refractive index measured below the gap by 3% on average, while Abbe numbers were about a quarter too high, and absorption near the edge was often only half the measured."}, "notes": ["The onsets share the error of HSE06's gap. In our tests on 19 crystals other than halides to which it gave over 6 eV, HSE06 missed the measured gap, mostly an edge of absorption, by 0.65 eV on average, and was usually too narrow.", "The remaining notes are on the crystal's structure and ground state.", "The gap in r²SCAN is typically 20 to 30% too narrow, by our tests."], "caution": "The crystal's structure or ground state is in some doubt; see the notes after the results.", "values": {"refractive_index_at_long_wavelengths": 1.74, "electronic_permittivity": 3.02, "refractive_index_at_589_nm": 1.75, "refractive_index_at_589_nm_by_polarisation": {"along a": 1.74, "along b": 1.74, "along c": 1.79}, "birefringence_at_long_wavelengths": 0.047, "birefringence_at_589_nm": 0.05, "abbe_number": 67, "onset_of_direct_absorption_at_1_per_μm_eV": 6.34, "onset_above_band_gap_eV": 0.32, "onset_of_direct_absorption_at_10_per_μm_eV": 6.93, "direct_absorption_at_589_nm_per_μm": 0, "efficiency_of_an_ideal_solar_cell_0.5_μm_thick_by_direct_absorption_percent": 0.0}, "structure": {"cell": {"a": 3.58, "b": 9.339, "c": 9.429}, "sites": [["Al", "8f", 0, 0.1371, 0.0617], ["Ge", "4c", 0, 0.8165, 0.25], ["O", "4c", 0, 0.2464, 0.25], ["O", "8f", 0, 0.0497, 0.6145], ["O", "8f", 0, 0.3121, 0.5782]], "relaxed_in": "r²SCAN", "starting_structure": "a calculated one from the Alexandria database"}, "ground_state": {"method": "r²SCAN", "program": "dft", "energy_above_hull_meV_per_atom": 58, "magnetic_order": "none"}, "notes_on_the_results": {"notes": ["Every transition is moved up by 1.14 eV, which makes the least direct gap 6.02 eV, as in HSE06. That is also its band gap.", "The transition across r²SCAN's least direct gap, at Γ, is weak: its Kane energy 2|p|²/m is 0.05 eV, as a mean over polarisations (0.00 along a, 0.00 along b and 0.14 along c). The first transition at that point whose mean Kane energy is 1 eV or more lies 0.31 eV higher.", "Direct absorption that is under 1 per μm, but can still matter in a thick piece, begins at the least direct gap of 6.02 eV.", "Some polarisation reaches 1 per μm at 6.31 eV, and at 6.69 eV all of them do, a spread of 0.37 eV. By axis, it is first reached at 6.69 eV along a, 6.31 eV along b and 6.33 eV along c.", "Up to 13 eV, the mean ε₂, smoothed, has a peak of 1.5 at 8.2 eV.", "The remaining notes are on the crystal's structure and ground state.", "The crystal lies 58 meV per atom above another structure of this formula, one built by analogy with a form of Al₂SiO₅, in space group P-1."]}, "run_times": {"this_property": ["HSE06 single point with band energies (16 atoms, 48 k-points, bands at 3 k-points): 18 s on 16 vCPUs (AMD EPYC).", "r²SCAN single point with independent-particle optics, 2 runs (16 atoms, 108 k-points): 17 s (1 k-point for the optics, 27 empty bands) and 1.8 min (40 empty bands) on 4 vCPUs (AMD EPYC).", "Together these used 13 vCPU-minutes."]}}